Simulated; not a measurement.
{"formula": "BaYCuSi3", "space_group": "Fmmm", "property": "electric field gradients and quadrupole couplings", "method": {"name": "r²SCAN", "program": "dft", "known_error": "In our tests on 74 crystals, 83 quadrupole couplings of various elements lay typically 10% from the measured ones, and within 25% four times in five, though small ones can be far off."}, "notes": ["The gradients are for atoms at rest. Vzz is the tensor's principal value of largest size. A coupling is the size of eQVzz/h, for the isotope's tabulated quadrupole moment Q (Stone, IAEA, INDC(NDS)-0833, 2021). A site's number counts its element's sites in the structure's order."], "caution": "Some of these results are doubtful; see the notes after them.", "values": {"sites": {"Ba": {"Vzz_1e21_V_per_m2": 6.1, "asymmetry": 0.16, "isotope": "137Ba", "quadrupole_coupling_size_MHz": 34.8, "highest_NQR_line_MHz": 17.5}, "Y": {"Vzz_1e21_V_per_m2": -2.05, "asymmetry": 0.22}, "Cu": {"Vzz_1e21_V_per_m2": 5.06, "asymmetry": 0.31, "Vzz_axis": "along b", "isotope": "63Cu", "quadrupole_coupling_size_MHz": 26.9, "highest_NQR_line_MHz": 13.7}, "Si1": {"Vzz_1e21_V_per_m2": -1.98, "asymmetry": 0.89}, "Si2": {"Vzz_1e21_V_per_m2": -2.02, "asymmetry": 0.57}}}, "structure": {"cell": {"a": 8.089, "b": 8.94, "c": 14.506}, "sites": [["Ba", "8f", 0.25, 0.25, 0.25], ["Y", "8h", 0, 0.237, 0], ["Cu", "8i", 0, 0, 0.337], ["Si", "8i", 0, 0, 0.1582], ["Si", "16n", 0.2418, 0, 0.4202]], "relaxed_in": "r²SCAN", "starting_structure": "a calculated one from the Open Quantum Materials Database"}, "ground_state": {"method": "r²SCAN", "program": "dft", "energy_above_hull_meV_per_atom": 108, "magnetic_order": "none"}, "notes_on_the_results": {"notes": ["By Löwdin's projections, Cu's d orbitals hold 9.72 electrons, and dxy + dx²−y² − (dxz + dyz)/2 − dz² is −0.05, with z along the axis of Vzz. These counts move charge from anions to cations, so they compare only between sites with like neighbours, and to about 0.03 electron. A positive imbalance makes Vzz more positive, but uneven p orbitals, which aren't counted, often outweigh it.", "At Ba, Y, Si1 and Si2, a coarser mesh of k-points may change the gradient by up to a quarter, or by 0.04 × 10²¹ V/m² where it is small.", "Where the asymmetry is near 1, Vzz's sign and axis say little."]}, "run_times": {"this_property": ["r²SCAN single point with electric field gradients, 2 runs (12 atoms): 9 s (360 k-points) and 14 s (720 k-points) on 16 vCPUs (Intel Xeon).", "r²SCAN single point (12 atoms, 360 k-points): 19 s on 16 vCPUs (Intel Xeon).", "Together these used 11 vCPU-minutes."]}}